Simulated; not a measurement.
{"formula": "Ti3Pt", "space_group": "Pm-3n", "property": "surface energy and work function", "of": {"face": "(1 1 0)", "terminations": ["Ti, with Ti at 0.89 Å and Pt at 1.78 Å beneath it as cut", "Ti, with Pt at 0.89 Å beneath it as cut"]}, "method": {"name": "r²SCAN on a slab", "program": "dft"}, "notes": ["The cut breaks 39.1 Ti–Ti (2.52 to 3.08 Å) and 22.3 Ti–Pt (2.81 Å) bonds per nm², for the two new faces together.", "The slab's two sides differ, so its energy and stress are their means, and any pair of numbers is in the order of the terminations.", "The slab is bare and stoichiometric. A learned potential (PET-OMat) chose its cut and starting positions, from which r²SCAN relaxed it, with its middle held.", "The values leave out spin–orbit coupling."], "caution": "Some of these results are doubtful; see the notes after them.", "structure": {"cell": {"a": 5.034}, "sites": [["Ti", "6c", 0.25, 0, 0.5], ["Pt", "2a", 0, 0, 0]], "relaxed_in": "r²SCAN", "starting_structure": "a measured one from the Crystallography Open Database", "slab": {"atoms": 24, "thickness_A": 10.7, "surface_cell": {"a": 5.03, "b": 7.12, "gamma": 90.0}}}, "values": {"mean_surface_energy_J_per_m2": null, "work_function_eV": null}, "ground_state": {"method": "r²SCAN", "program": "dft", "energy_above_hull_meV_per_atom": 0, "magnetic_order": "ferrimagnetic", "kind_of_order_is_decided_in_this_method": false}, "notes_on_the_results": {"notes": ["The slab, or the cell that it's set against, may not have kept the crystal's state of spins and orbitals. So its figures are unreliable, and none is given as a value.", "The remaining notes are on the crystal's structure and ground state.", "The magnetic order is undecided, since the lowest states are too close to rank with confidence. DFT often gives a metal weak moments that the real one lacks, so this one's may not be real."], "on_the_method": {"known_error": "None applies, since it gives no value."}}, "run_times": {"this_property": ["The learned potential PET-OMat, first guess at the structure, which DFT may not use (8 atoms): 7 s on 4 vCPUs (Intel Xeon).", "The learned potential PET-OMat, screening and relaxations of candidate slabs, 3 runs (at most 96 atoms): from 36 s (1 face) to 99 s (8 faces) on 16 vCPUs, summing to 3.0 min.", "r²SCAN relaxation in a fixed cell, 3 runs (spin-polarised, cell with vacuum): from 17 min (24 atoms, 64 k-points, 6 steps) to 1.8 h (48 atoms, 36 k-points, 10 steps) on 16 vCPUs, summing to 3.3 h.", "r²SCAN relaxation in a fixed cell (24 atoms, 48 k-points, spin-polarised, cell with vacuum, 5 steps): 24 min on 32 vCPUs (AMD EPYC).", "r²SCAN single point, with its SCF unconverged, 4 runs (spin-polarised, cell with vacuum): from 8.7 min (24 atoms, 121 k-points) to 38 min (48 atoms, 64 k-points) on 16 vCPUs (AMD EPYC), summing to 85 min.", "r²SCAN single point, 4 runs (spin-polarised, cell with vacuum): from 11 min (24 atoms, 88 k-points) to 2.0 h (48 atoms, 64 k-points) on 32 vCPUs, summing to 4.1 h.", "r²SCAN single point, 4 runs (spin-polarised): from 56 s (16 atoms, 832 k-points) to 2.0 min (8 atoms, 1,672 k-points) on 16 vCPUs, summing to 5.6 min.", "r²SCAN relaxation in a fixed cell, with its SCF unconverged, 6 runs (spin-polarised, cell with vacuum): from 15 min (24 atoms, 48 k-points) to 84 min (48 atoms, 32 k-points) on 16 vCPUs, summing to 5.2 h.", "r²SCAN relaxation in a fixed cell, out of memory, 2 runs (spin-polarised, cell with vacuum): 6 s (64 atoms, 18 k-points) and 9 s (48 atoms, 32 k-points) on 32 vCPUs (Intel Xeon).", "r²SCAN relaxation in a fixed cell, unfinished (48 atoms, 24 k-points, spin-polarised, cell with vacuum): 5.0 h on 32 vCPUs (AMD EPYC).", "Together these used 467 vCPU-hours.", "These runs were for 7 cuts of its faces together."]}}